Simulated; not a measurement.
{"step": "Al(acac)(CH3)* → Al(CH3)* + acac*", "abbreviations": {"acac": "acetylacetonate, C5H7O2"}, "face": "Mo(110)", "about": "Part of a network of reactions for the thermal atomic layer deposition of Mo on itself. The slab was cut from the crystal at rev-vdW-DF2's lattice (a = 3.149 Å), and is 6.7 Å thick, with its lowest 50% of atoms held. In rev-vdW-DF2's tests of this slab with Cl, CO and an adatom, a finer k-mesh than the energies' moved an energy of adsorption by up to 0.03 eV (1.5%), a wider cell (where the site was the same) by 0.02 eV (0.8%), and more held layers by 0.02 eV (0.9%), where the percentages are of those energies' mean size. ", "method": "Plane-wave PAW DFT in our DFT code. rev-vdW-DF2 made the structures and vibrations, from starts that learned potentials proposed, and r²SCAN+rVV10, optB88-vdW and RPBE are single points on those structures. optB88-vdW is close kin to rev-vdW-DF2, so their agreement shows little, and RPBE has no dispersion, so it binds large fragments too weakly. A star marks what is adsorbed. Each fragment is alone in its cell on a clean face, where a film that grows is crowded and rough. Energies are electronic, with no zero-point energy unless they say so. The slab is Mo64, with its lowest 32 atoms held, in a cell of 1.12 nm² by 25 Å, with a dipole correction. Its k-mesh is 2×2 shifted for structures and 3×3 for energies, which are extrapolated from a Gaussian smearing of 0.2 eV. Each energy had a search for lower electronic states. rev-vdW-DF2's also tested for a magnet, and the other methods have spin only where it found one. Wavenumbers are with the slab held still, so by the reduced mass the stretch of a bond to one of its atoms is too low, by up to about half where that atom is much the lighter. Reactants and products are each at their lowest found, and apart, from runs that aren't among those timed here. Atoms count as bonded within 1.22 times the sum of their covalent radii plus 0.1 Å, and hollows of different stacking aren't told apart.", "search": "The learned potential PET-MAD began 32 scans, and refined the lowest, which it also tried at 24 other places. Another learned potential climbed from 32 copies of the lowest tops. DFT tried 3 of the lowest paths, and a lower one may exist. Moves between sites and conformers are taken to be faster than the step. One calculator jumped between all these structures, which is the likely cause of any warning on its trajectory's energy.", "known_errors": ["Against 15 barriers of small molecules on Ru, Rh, Ir and NiAl, derived from measurements (three are those of functionals that match molecular beams, one of them RPBE), the mean absolute error was 0.41 eV (46% of the mean size) in rev-vdW-DF2, 0.50 (55%) in r²SCAN+rVV10, 0.35 (39%) in optB88-vdW and 0.16 (18%) in RPBE. On average rev-vdW-DF2 put the 7 from the gas 0.56 eV (77%) too low, the 5 splittings on the surface 0.29 eV (31%) too low and the 3 recombinations 0.28 eV (22%) too high. In rev-vdW-DF2, 29 differences between them of over 0.2 eV (0.87 on average) were 58% off, and 86% had the right sign. So rev-vdW-DF2 missed our pass mark (0.2 eV and 25%, with differences under 50% off and 85% right in sign). RPBE met it. Trends between faces are barely tested. No measured case had a halogen, a precursor or a large ligand, or was on Mo or a silicide.", "In all 26 whole reactions that were checked against tabulated enthalpies (of metal halides, carbonyls and RuO₄), all four methods put the way from the gaseous precursor to the film too far uphill, by a mean 1.6 to 1.9 eV a molecule (47% to 57% of the mean size). Their spread doesn't show this error, and how it's shared among the steps is unknown.", "A random 162 steps were searched again on PET-MAD alone, about three times as hard and from another seed. In rev-vdW-DF2 its top was over 0.1 eV lower (about 14% of a typical barrier) in 24, and that much higher in 11. Only 10 of the lower ones were converged saddles that lead to the products, and those were at most 0.5 eV lower.", "As a test of the program alone, VASP made r²SCAN+rVV10 single points on the same structures for 1099 steps of smaller fragments without spin. Its barriers differed from our DFT code's by a mean 0.004 eV (0.6% of their mean size), and by at most 0.03."], "outcome": "The top is a saddle that was converged on DFT's forces, with a negative curvature along its mode. DFT relaxations from its two sides gave the structures before and after it. Those could stop at 0.05 eV/Å, so either may be a shelf and no true minimum. It's the highest point of a path of several stages, not all of which DFT followed.", "top_above_the_reactants_eV": {"rev-vdW-DF2": 0.66, "r²SCAN+rVV10": 0.82, "optB88-vdW": 0.59, "RPBE": 0.55, "range": "0.27 eV, 41% of their mean size (0.23 eV without RPBE)"}, "reaction_energy_eV": {"rev-vdW-DF2": 0.36, "r²SCAN+rVV10": 0.46, "optB88-vdW": 0.31, "RPBE": 0.1, "range": "0.36 eV, 117% of their mean size (0.15 eV without RPBE)", "signs": "agree"}, "rates": {"about": "By transition-state theory, at kT/h over the highest in free energy of the top and the two sides, with no tunnelling, diffusion or count of equivalent paths. Where two fragments meet, a constant is per site, and is to be multiplied by both coverages. The adsorbate's atoms vibrate harmonically on a rigid slab, with imaginary modes and those under 50 cm⁻¹ raised to that, which understates the entropy of what is loosely bound.", "°C": [200, 300, 400], "forward": {"rev-vdW-DF2_zero_point_change_to_the_top_eV": 0.01, "rev-vdW-DF2_prefactor_over_the_top_at_300_°C_per_s": "1.2e+13", "log10_rate_constant_per_s": {"rev-vdW-DF2": [5.9, 7.2, 8.1], "r²SCAN+rVV10": [4.1, 5.7, 6.9], "optB88-vdW": [6.6, 7.8, 8.6], "RPBE": [7.0, 8.1, 8.9], "range": [2.9, 2.4, 2.0], "range_without_RPBE": [2.5, 2.1, 1.7]}}, "backward": {"rev-vdW-DF2_zero_point_change_to_the_top_eV": 0.0, "rev-vdW-DF2_prefactor_over_the_top_at_300_°C_per_s": "5.3e+11", "log10_rate_constant_per_s": {"rev-vdW-DF2": [8.6, 9.1, 9.5], "r²SCAN+rVV10": [7.8, 8.5, 9.0], "optB88-vdW": [8.8, 9.3, 9.6], "RPBE": [6.9, 7.7, 8.3], "range": [1.9, 1.6, 1.3], "range_without_RPBE": [1.0, 0.8, 0.6]}}}, "in_rev-vdW-DF2": {"apart": {"Al(acac)(CH3)*": "Al to 3 Mo; H to 1 Mo (×2); C to 2 Mo; O to 1 Mo (×2); C to 1 Mo (×2); C to 3 Mo", "Al(CH3)*": "Al to 4 Mo", "acac*": "C to 1 Mo (×2); O to 2 Mo (×2); C to 2 Mo"}, "along_the_path": {"before": {"eV_against_the_top_on_the_structures_mesh": -0.19, "parting_Al1–O11_Å": 1.92, "bonded": "Al to 4 Mo; C to 1 Mo (×2); O to 2 Mo (×2); C to 2 Mo"}, "top": {"eV_against_the_top_on_the_structures_mesh": 0.0, "parting_Al1–O11_Å": 2.24, "bonded": "Al to 3 Mo; C to 1 Mo (×2); O to 2 Mo (×2); C to 2 Mo"}, "after": {"eV_against_the_top_on_the_structures_mesh": -0.19, "parting_Al1–O11_Å": 3.12, "bonded": "Al to 4 Mo; C to 1 Mo (×2); O to 2 Mo (×2); C to 2 Mo"}}, "at_the_top": {"bonds_to_the_slab_Å": {"Al1–Mo(s)": [2.63, 2.72, 2.93], "C10–Mo(s)": [2.26], "O11–Mo(s)": [2.17, 2.25], "C12–Mo(s)": [2.45, 2.66], "C14–Mo(s)": [2.24], "O19–Mo(s)": [2.09, 2.14]}, "own_bonds_Å": {"Al1–C2": 1.96, "C6–C10": 1.51, "Al1–O11": 2.24, "C10–O11": 1.44, "C10–C12": 1.46, "C12–C14": 1.46, "C14–C15": 1.51, "C14–O19": 1.42}, "bader_charge_e": -1.18, "bader_charges_e": {"Al1": 1.31, "C2": -0.72, "C6": 0.03, "C10": 0.24, "O11": -1.16, "C12": -0.2, "C14": 0.27, "C15": 0.04, "O19": -1.08}, "work_function_eV": {"clean": 4.84, "with_it": 4.19}, "d_band_centre_of_the_bonded_atoms_when_clean_eV": -0.21, "largest_move_of_a_slab_atom_Å": 0.23, "wavenumbers_cm-1": "82i 69 86 90 112 129 134 144 153 194 222 226 241 263 271 304 347 384 408 470 498 539 622 629 637 652 726 787 836 903 981 1000 1012 1035 1106 1160 1176 1221 1344 1346 1377 1393 1397 1404 1415 1428 1433 2877 2900 2931 2932 2977 3015 3015 3017 3023 3049", "structure_Å": "Al1 0.00 0.00 2.15; C2 0.18 -0.05 4.11; H3 0.71 0.85 4.45; H4 0.76 -0.93 4.44; H5 -0.81 -0.08 4.59; C6 -0.60 -3.51 3.08; H7 0.43 -3.27 2.73; H8 -0.75 -3.03 4.06; H9 -0.66 -4.60 3.21; C10 -1.63 -3.03 2.08; O11 -1.48 -1.63 1.78; C12 -2.97 -3.58 2.22; H13 -2.98 -4.52 2.78; C14 -4.30 -2.97 2.12; C15 -5.26 -3.18 3.27; H16 -6.26 -2.81 3.00; H17 -4.91 -2.64 4.17; H18 -5.33 -4.25 3.52; O19 -4.30 -1.64 1.64; Mo(s) -0.14 -1.47 -0.03; Mo(s) -1.02 1.29 -0.01; Mo(s) 1.67 1.17 0.05; Mo(s) -1.88 -4.02 0.07; Mo(s) -2.84 -1.18 0.14; Mo(s) -4.60 -3.96 0.14; Mo(s) -5.62 -1.27 0.06"}}, "run_times": ["a search for a fragment's poses with the learned potential PET-MAD (83 atoms): 507 s on 16 vCPUs (AMD EPYC).", "a search for a step's saddles with the learned potential PET-MAD (83 atoms): 1,619 s on 16 vCPUs (AMD EPYC).", "rev-vdW-DF2 search for a saddle and its ends in our DFT code, with the learned potential PET-MAD choosing the steps, 2 runs (83 atoms): 370 to 899 s each on 16 vCPUs (AMD EPYC).", "rev-vdW-DF2 relaxation of a slab in our DFT code (64 atoms): 29 s on 16 vCPUs (AMD EPYC).", "rev-vdW-DF2 single point on a slab in our DFT code, with a search for lower electronic states, 3 runs (64 to 83 atoms): 20 to 310 s each on 16 vCPUs (AMD EPYC).", "r²SCAN+rVV10 single point on a slab in our DFT code, with a search for lower electronic states, 2 runs (64 to 83 atoms): 166 to 220 s each on 16 vCPUs (AMD EPYC).", "optB88-vdW single point on a slab in our DFT code, with a search for lower electronic states, 2 runs (64 to 83 atoms): 41 to 189 s each on 16 vCPUs (AMD EPYC, Intel Xeon).", "RPBE single point on a slab in our DFT code, with a search for lower electronic states, 2 runs (64 to 83 atoms): 45 to 81 s each on 16 vCPUs (AMD EPYC).", "searches for saddles and their ends with a learned potential, and not DFT (83 atoms): 17 s on one shared H100.", "rev-vdW-DF2 force constants of an adsorbate by finite differences in our DFT code, 4 runs (83 atoms): 621 to 2,010 s each on 16 vCPUs (AMD EPYC, Intel Xeon)."]}